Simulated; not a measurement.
{"formula": "TaNbMoFe", "space_group": "F-43m", "property": "magnetic ordering temperature, exchange couplings and magnons", "method": {"name": "r²SCAN linear response, with a classical Monte Carlo", "program": "The DFT code and UppASD 6.0.2"}, "notes": ["The spins are turned slightly, with all the electrons free to relax, and the energy is mapped on E = −Σ J e·e over pairs of unit vectors, so a positive J favours parallel spins.", "The model leaves out anisotropy, which can hold a collinear order against a small gain.", "The Curie–Weiss temperature is much rougher than an ordering temperature, and can have the wrong sign where couplings compete.", "A coupling's neighbours are the number of such pairs that an atom of its first site has, on average.", "The values leave out spin–orbit coupling.", "The remaining notes are on the crystal's structure and ground state.", "r²SCAN puts the magnetic metals Cr, Fe and Co too low in energy beside many of their compounds, so one that has been made can seem unstable, most of all where that element is among its competing phases.", "r²SCAN can give a metal moments that are too large, or that the real one lacks, and can choose the wrong order."], "caution": "Some of these results are doubtful; see the notes after them.", "values": {"neel_temperature_K": null, "mean_field_temperature_K": null, "curie_weiss_temperature_K": -34, "model_keeps_the_order": false, "magnon_bandwidth_meV": null, "mean_spins_by_hirshfeld_partitioning_μB": {"Fe": 1.54}, "chief_couplings": [{"pair": "Fe–Fe", "distance_Å": 4.45, "neighbours": 4, "spins": "parallel", "J_meV": -9.0}, {"pair": "Fe–Fe", "distance_Å": 4.45, "neighbours": 8, "spins": "opposed", "J_meV": -6.2}, {"pair": "Fe–Fe", "distance_Å": 6.29, "neighbours": 2, "spins": "parallel", "J_meV": 17.4}, {"pair": "Fe–Fe", "distance_Å": 6.29, "neighbours": 4, "spins": "parallel", "J_meV": 11.4}, {"pair": "Fe–Fe", "distance_Å": 7.7, "neighbours": 8, "spins": "parallel", "J_meV": -2.5}, {"pair": "Fe–Fe", "distance_Å": 7.7, "neighbours": 16, "spins": "opposed", "J_meV": 0.0}, {"pair": "Fe–Fe", "distance_Å": 8.89, "neighbours": 8, "spins": "parallel", "J_meV": 1.1}, {"pair": "Fe–Fe", "distance_Å": 8.89, "neighbours": 4, "spins": "parallel", "J_meV": -0.8}]}, "structure": {"cell": {"a": 6.289}, "sites": [["Ta", "4a", 0, 0, 0], ["Nb", "4b", 0.5, 0.5, 0.5], ["Mo", "4c", 0.25, 0.25, 0.25], ["Fe", "4d", 0.75, 0.75, 0.75]], "relaxed_in": "r²SCAN", "starting_structure": "a calculated one from the Alexandria database"}, "ground_state": {"method": "r²SCAN", "program": "dft", "energy_above_hull_meV_per_atom": 79, "magnetic_order": "antiferromagnetic"}, "notes_on_the_results": {"notes": ["In this calculation it is a metal. The spins of Fe are given the atoms' own moments, by Hirshfeld's partitioning, since the DFT code's figure for the moment that turns with each is much smaller, or of the other sign. The magnons depend on that choice, and are rough.", "All of one atom's couplings add up to: Fe +82.1 meV. In such a sum each counts as positive where it favours this order. The model fades them out between 12 and 24 Å, and each sum is of the faded ones, though the chief couplings are given whole. Pairs that the crystal's symmetry relates have different couplings in this order, which no Heisenberg model on a rigid lattice would give. The couplings are therefore averaged, and then add up to: Fe +128 meV. In the model, parallel spins lie 68 meV per spin above this order, with the structure held.", "In the model this order is stable against every small turn, so no spiral, canting or other order lies lower. That is for the averaged couplings. With those that were calculated, a small turn lowers this order's energy markedly, so a canted state or another order may lie lower.", "In a classical Monte Carlo (UppASD) it orders at 395 K, against 495 K in mean field.", "Magnons, by UppASD's linear spin-wave theory without anisotropy: their band is 268 meV wide, and long waves travel at 72 km/s. The higher magnons would be broadened by the electrons' spin flips.", "Since the couplings that were calculated leave this order far from stable, neither its ordering temperatures nor its magnons count as values.", "The response is on a k-mesh of 864 points, with a smearing of 0.1 eV.", "A metal's distant couplings converge slowly. In our test on 142 metals of up to 16 atoms, by the force theorem, a k-mesh 1.5 times as fine, with the couplings faded out by 36 Å, changed the mean-field temperature by a median 1%. It changed those stiffnesses and magnon speeds that we would give as values by a median 3%, and one in ten by over 14%, and it reversed the order's stability against small turns in 9 of the metals."]}, "run_times": {"this_property": ["r²SCAN single point (8 atoms, 108 k-points, spin-polarised, light settings): 6 s on 4 vCPUs (AMD EPYC).", "r²SCAN single point with exchange couplings (8 atoms, 864 k-points, spin-polarised): 2.9 min on 16 vCPUs (Intel Xeon).", "UppASD, classical Heisenberg Monte Carlo temperature scan with the model's ground state and spin waves (2 spins and 958 couplings per cell, supercells of some thousands of spins): 6.9 min on 2 vCPUs (Intel Xeon).", "Together these used 61 vCPU-minutes."]}}